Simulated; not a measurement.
{"material": "amorphous SiO₂/largely crystalline HfO₂ with an oxide layer of 75% Th and 25% Al", "family": "dipole layers between amorphous silica and largely crystalline hafnia", "design": {"dopant": "Th", "codopant": "Al", "share": 25}, "added_cations_1e14_per_cm2": {"Al": 1.81, "Th": 5.44}, "method": "Learned potentials made this structure. NEP89 quenched the two films, and PET-MAD relaxed them, and then, with every mass set to 25 u, melted the middle of the stack at 5000 K, held it at 3200 K for 4.5 ps, cooled it to 1400 K in 9 ps and then to 100 K, and relaxed it. r²SCAN at 500 eV (PAW, Γ point, dipole correction) then relaxed it for up to 12 steps, towards 0.12 eV/Å. Atoms tagged 0 stayed where the potentials put them, and those tagged 2 moved as one body. The undoped stacks' and crystalline oxides' values were calculated beforehand in the DFT code, with the same PAW files. A threshold shift is the vacuum step of a blank, which is the same stack with a layer of HfO₂, less this stack's.", "check_against_measurements": "This method missed its check: for six elements, differences between mean shifts were 0.32 V off, where 0.25 was allowed and predicting no change gives 0.44. That supports a large change's direction, and not its size. The other quantities are unchecked. Measured with Al alone, in other stacks: +40 mV for each 10¹⁴/cm² (Suarez-Segovia et al., IEEE Electron Device Letters), and +0.12 V for 0.56 nm of its oxide (Zheng et al., IEEE Transactions on Electron Devices, 2022). No measured shift was compared for Th.", "limits": "There is no silicon channel, gate metal or fixed charge, and the layer was put at the interface by hand. The potentials have no explicit long-range electrostatics. PET-MAD's energies favour large dipoles more than r²SCAN's do, so it probably exaggerates differences between layers. The slab's free faces can set its gap. The melt's height is fixed by an assumed volume for each oxide, which the added thickness mostly repeats.", "note": "This is one small glass. Its step scatters from glass to glass by 0.6 to 1.2 V, depending on the layer, so only the mean of many is a prediction. A state's shares are as the DFT code divides it among the atoms, and another division would give other shares.", "zero_of_the_shifts": "The blank only adds HfO₂ to HfO₂, which should shift nothing, yet its vacuum step lies 0.26 ± 0.05 V from that of the stack with no layer, for an unknown cause. So the zero of these shifts is unsure by about that much, and those from the blank were mostly more negative than the measured ones. This layer's mean shift is negative from the blank and positive from the stack with no layer, so the calculation doesn't show which way it moves a threshold.", "threshold_shift_of_all_cells_V": {"mean": -0.252, "standard_error": 0.064, "cells": 127, "mean_from_the_stack_with_no_layer": 0.019}, "r2SCAN": {"vacuum_step_hafnia_less_silica_eV": -1.09, "slab_gap_eV": 4.02, "highest_filled_state_shares": {"O": 0.94, "Si": 0.0, "Hf": 0.06, "Th": 0.0, "Al": 0.0}, "lowest_empty_state_shares": {"O": 0.39, "Si": 0.0, "Hf": 0.56, "Th": 0.05, "Al": 0.0}, "threshold_shift_V": -0.855, "largest_force_left_eV_per_angstrom": 0.045, "dopants": {"Al": {"effective_coordination_number": 3.99, "oxygen_bond_angstrom": 1.774, "share_of_its_oxygens_on_Si": 0.38, "share_of_its_oxygens_on_Hf": 0.75}, "Th": {"effective_coordination_number": 5.97, "oxygen_bond_angstrom": 2.37, "share_of_its_oxygens_on_Si": 0.5, "share_of_its_oxygens_on_Hf": 0.59}}, "Si_O_Si_bridges": 38, "oxygens_on_one_Si": 19, "O_O_bonds": 0}, "structure_from_the_learned_potentials": {"cell_angstrom": [10.5, 10.5, 30.0], "elements": "O O O O O Si Si O Si Si Si Si O O O O O O Si O O O Si O Si Si O Si Si O O O O O O Si O O O O Si O O O O Si Si Si O O O Si Si Si O O O O O O O Si O O O Si O O Si Si O O Hf Hf O Hf Hf O Hf O O O O O Hf O O O O Hf O O Hf Hf Hf Hf Hf O Hf O O Hf Hf O O O O O O O O Hf O O Hf O Hf O O O O O Hf O O Hf O O O O O Hf O O O O Hf O Hf O O O Hf O O Th Th O O O O O O O O O Th Th O O O Al O Th Al O Th", "tags": "11100010101011010011110001001100010111001110101101010011110111000111000021212112221112111112212111112221211122222222222121111112212221112112122211111111111111111111111", "positions_angstrom": [[7.502, 9.426, 14.752], [1.057, 7.94, 9.72], [9.504, 5.71, 17.654], [3.056, 2.138, 5.527], [9.836, 2.84, 7.82], [6.588, 8.017, 8.777], [9.097, 5.607, 12.342], [6.633, 6.939, 7.573], [2.616, 8.234, 9.451], [5.746, 5.693, 7.085], [4.948, 1.983, 11.385], [9.728, 3.36, 6.266], [7.481, 0.256, 10.443], [1.8, 10.355, 11.665], [7.892, 8.933, 8.622], [4.368, 0.409, 11.253], [4.562, 0.267, 6.695], [6.863, 2.815, 7.76], [7.69, 3.085, 15.044], [10.361, 1.527, 12.393], [6.337, 1.999, 12.244], [6.44, 7.299, 10.181], [1.737, 2.535, 6.361], [1.404, 1.349, 7.437], [3.181, 6.99, 6.94], [0.783, 6.375, 10.162], [0.522, 5.616, 8.769], [4.098, 9.515, 7.561], [10.081, 8.488, 17.028], [7.538, 6.054, 12.149], [2.936, 9.624, 8.713], [5.341, 8.984, 8.45], [10.031, 4.957, 6.391], [9.806, 9.983, 10.739], [1.696, 6.51, 6.539], [0.444, 0.602, 11.184], [3.29, 8.31, 11.01], [2.494, 6.648, 13.306], [3.284, 7.019, 8.575], [5.412, 4.876, 8.446], [3.323, 9.874, 11.944], [0.652, 1.586, 9.913], [8.656, 4.037, 15.925], [1.871, 3.975, 7.129], [6.571, 4.007, 14.374], [6.883, 3.196, 6.165], [3.234, 6.73, 11.906], [10.024, 2.943, 13.2], [3.531, 8.483, 6.438], [3.923, 2.812, 12.284], [0.426, 2.668, 5.405], [6.314, 7.048, 11.761], [5.512, 3.273, 8.56], [0.095, 1.511, 8.393], [10.045, 6.287, 11.178], [9.297, 4.001, 12.178], [2.227, 5.959, 10.862], [9.555, 6.076, 13.828], [6.562, 4.777, 6.036], [6.404, 8.464, 12.549], [0.052, 7.527, 15.807], [8.615, 10.131, 9.498], [9.449, 0.382, 8.295], [4.343, 6.039, 6.36], [8.344, 2.953, 5.558], [2.525, 1.036, 15.911], [5.356, 2.702, 10.02], [10.018, 10.092, 16.749], [0.892, 5.282, 7.231], [4.426, 1.811, 6.318], [4.299, 2.592, 7.741], [5.72, 2.302, 5.47], [7.265, 1.796, 24.165], [5.401, 8.898, 14.462], [2.012, 0.652, 24.584], [0.517, 2.442, 20.539], [3.764, 1.802, 24.164], [5.445, 6.937, 20.814], [7.132, 8.473, 20.43], [2.009, 5.906, 24.592], [0.262, 3.055, 22.586], [9.012, 8.345, 24.534], [5.403, 4.222, 20.948], [10.362, 3.87, 19.215], [2.769, 0.507, 19.629], [5.517, 0.652, 24.588], [2.106, 9.436, 20.899], [3.67, 4.562, 15.634], [10.029, 6.628, 20.428], [0.619, 5.796, 19.04], [7.486, 6.874, 19.385], [0.259, 5.581, 22.778], [3.76, 7.056, 24.162], [4.75, 6.088, 16.508], [9.012, 9.713, 23.055], [3.647, 3.288, 20.476], [8.74, 3.849, 17.986], [0.696, 0.642, 19.189], [0.276, 8.423, 20.44], [9.074, 1.908, 20.745], [9.01, 5.904, 24.595], [0.261, 1.798, 24.165], [5.513, 9.717, 23.059], [4.194, 4.317, 18.577], [5.512, 5.908, 24.591], [2.117, 6.948, 19.965], [7.226, 3.675, 19.222], [9.008, 9.306, 20.918], [7.264, 0.33, 22.767], [5.511, 3.094, 24.539], [9.013, 3.09, 24.547], [2.011, 9.719, 23.056], [2.009, 8.347, 24.528], [0.261, 8.307, 22.575], [7.262, 7.053, 24.164], [0.261, 0.334, 22.769], [9.012, 4.463, 23.072], [7.271, 3.053, 22.586], [5.508, 8.348, 24.534], [5.266, 9.457, 16.425], [3.763, 8.308, 22.576], [3.343, 7.486, 16.079], [2.85, 3.54, 17.348], [1.861, 4.244, 20.905], [4.81, 6.385, 11.983], [3.804, 7.958, 20.351], [3.666, 9.321, 18.822], [7.267, 8.302, 22.578], [3.761, 5.58, 22.779], [4.596, 1.559, 19.931], [3.765, 0.334, 22.772], [5.512, 4.468, 23.069], [2.014, 3.093, 24.539], [3.719, 9.146, 13.296], [8.449, 8.237, 17.12], [2.783, 1.203, 14.356], [0.26, 7.055, 24.161], [3.815, 1.924, 16.532], [5.988, 5.57, 19.358], [9.011, 0.647, 24.585], [5.469, 9.534, 20.986], [7.264, 5.58, 22.778], [2.009, 4.466, 23.068], [3.764, 3.056, 22.582], [7.199, 10.208, 19.097], [7.519, 0.226, 12.714], [8.131, 6.41, 15.79], [5.619, 0.346, 13.925], [2.454, 10.112, 16.632], [8.729, 2.261, 14.036], [0.381, 8.113, 18.379], [6.879, 1.918, 15.826], [6.588, 5.41, 17.221], [2.317, 2.51, 18.969], [1.272, 1.923, 16.558], [2.207, 1.582, 21.222], [7.449, 10.405, 16.869], [1.335, 5.806, 14.981], [5.948, 6.982, 15.124], [1.591, 5.116, 17.207], [0.624, 3.739, 14.052], [3.681, 8.923, 17.09], [4.672, 6.915, 18.366], [4.739, 2.509, 14.338], [0.09, 1.036, 17.569], [9.028, 1.851, 17.67], [6.986, 1.711, 20.434]]}, "structure_after_r2SCAN": {"cell_angstrom": [10.5, 10.5, 30.0], "elements": "O O O O O Si Si O Si Si Si Si O O O O O O Si O O O Si O Si Si O Si Si O O O O O O Si O O O O Si O O O O Si Si Si O O O Si Si Si O O O O O O O Si O O O Si O O Si Si O O Hf Hf O Hf Hf O Hf O O O O O Hf O O O O Hf O O Hf Hf Hf Hf Hf O Hf O O Hf Hf O O O O O O O O Hf O O Hf O Hf O O O O O Hf O O Hf O O O O O Hf O O O O Hf O Hf O O O Hf O O Th Th O O O O O O O O O Th Th O O O Al O Th Al O Th", "tags": "11100010101011010011110001001100010111001110101101010011110111000111000021212112221112111112212111112221211122222222222121111112212221112112122211111111111111111111111", "positions_angstrom": [[7.37, 9.415, 14.752], [1.041, 7.942, 9.707], [9.3, 5.58, 17.666], [3.056, 2.138, 5.527], [9.836, 2.84, 7.82], [6.588, 8.017, 8.777], [9.063, 5.564, 12.312], [6.633, 6.939, 7.573], [2.603, 8.23, 9.447], [5.746, 5.693, 7.085], [4.9, 1.963, 11.37], [9.728, 3.36, 6.266], [7.458, 0.235, 10.441], [1.769, 10.316, 11.636], [7.892, 8.933, 8.622], [4.333, 0.377, 11.235], [4.562, 0.267, 6.695], [6.863, 2.815, 7.76], [7.6, 3.008, 14.992], [10.356, 1.5, 12.383], [6.264, 1.975, 12.263], [6.442, 7.298, 10.177], [1.737, 2.535, 6.361], [1.404, 1.349, 7.437], [3.181, 6.99, 6.94], [0.758, 6.381, 10.16], [0.522, 5.616, 8.769], [4.098, 9.515, 7.561], [9.921, 8.372, 17.028], [7.497, 5.998, 12.123], [2.936, 9.624, 8.713], [5.341, 8.984, 8.45], [10.031, 4.957, 6.391], [9.799, 9.974, 10.714], [1.696, 6.51, 6.539], [0.428, 0.586, 11.169], [3.275, 8.284, 11.0], [2.468, 6.574, 13.286], [3.284, 7.019, 8.575], [5.412, 4.876, 8.446], [3.287, 9.848, 11.939], [0.649, 1.585, 9.91], [8.563, 3.917, 15.918], [1.871, 3.975, 7.129], [6.497, 3.98, 14.359], [6.883, 3.196, 6.165], [3.203, 6.695, 11.892], [9.98, 2.907, 13.166], [3.531, 8.483, 6.438], [3.844, 2.777, 12.247], [0.426, 2.668, 5.405], [6.274, 6.998, 11.744], [5.512, 3.273, 8.56], [0.095, 1.511, 8.393], [10.006, 6.284, 11.163], [9.285, 3.96, 12.115], [2.2, 5.948, 10.832], [9.492, 6.0, 13.81], [6.562, 4.777, 6.036], [6.334, 8.392, 12.566], [-0.07, 7.416, 15.826], [8.606, 10.13, 9.497], [9.449, 0.382, 8.295], [4.343, 6.039, 6.36], [8.344, 2.953, 5.558], [2.39, 0.961, 15.868], [5.356, 2.682, 10.015], [9.887, 9.973, 16.729], [0.892, 5.282, 7.231], [4.426, 1.811, 6.318], [4.299, 2.592, 7.741], [5.72, 2.302, 5.47], [7.026, 1.608, 24.182], [5.298, 8.855, 14.463], [1.773, 0.464, 24.602], [0.287, 2.293, 20.537], [3.525, 1.615, 24.182], [5.2, 6.755, 20.824], [6.904, 8.331, 20.43], [1.77, 5.718, 24.61], [0.022, 2.868, 22.603], [8.773, 8.158, 24.551], [5.208, 4.034, 20.968], [10.174, 3.71, 19.178], [2.554, 0.361, 19.653], [5.277, 0.464, 24.605], [1.879, 9.273, 20.906], [3.542, 4.478, 15.626], [9.838, 6.422, 20.433], [0.425, 5.638, 19.016], [7.28, 6.724, 19.424], [0.02, 5.393, 22.795], [3.52, 6.868, 24.18], [4.62, 6.009, 16.501], [8.773, 9.526, 23.073], [3.429, 3.146, 20.488], [8.547, 3.708, 17.984], [0.509, 0.556, 19.155], [0.059, 8.218, 20.473], [8.843, 1.799, 20.73], [8.77, 5.716, 24.613], [0.022, 1.611, 24.183], [5.274, 9.529, 23.077], [4.017, 4.2, 18.61], [5.272, 5.72, 24.609], [1.911, 6.79, 19.956], [7.016, 3.526, 19.2], [8.784, 9.113, 20.931], [7.025, 0.143, 22.785], [5.272, 2.906, 24.557], [8.774, 2.903, 24.565], [1.772, 9.532, 23.073], [1.769, 8.159, 24.546], [0.022, 8.119, 22.593], [7.023, 6.865, 24.182], [0.022, 0.146, 22.787], [8.772, 4.275, 23.09], [7.032, 2.866, 22.604], [5.269, 8.16, 24.552], [5.121, 9.403, 16.424], [3.523, 8.12, 22.594], [3.212, 7.411, 16.069], [2.705, 3.432, 17.356], [1.636, 4.075, 20.922], [4.776, 6.324, 11.934], [3.582, 7.807, 20.35], [3.438, 9.178, 18.81], [7.027, 8.115, 22.595], [3.522, 5.392, 22.797], [4.379, 1.412, 19.97], [3.526, 0.146, 22.789], [5.273, 4.28, 23.087], [1.774, 2.905, 24.557], [3.629, 9.086, 13.287], [8.285, 8.129, 17.083], [2.669, 1.147, 14.316], [0.021, 6.867, 24.179], [3.684, 1.844, 16.492], [5.784, 5.414, 19.376], [8.771, 0.459, 24.603], [5.224, 9.368, 20.995], [7.025, 5.392, 22.796], [1.77, 4.278, 23.086], [3.524, 2.868, 22.6], [6.982, 10.102, 19.1], [7.422, 0.183, 12.729], [7.982, 6.256, 15.778], [5.474, 0.298, 13.882], [2.322, 10.036, 16.585], [8.66, 2.232, 13.97], [0.162, 7.996, 18.408], [6.771, 1.833, 15.738], [6.429, 5.268, 17.205], [2.159, 2.379, 18.951], [1.126, 1.827, 16.518], [1.968, 1.424, 21.226], [7.328, 10.31, 16.878], [1.264, 5.749, 14.976], [5.84, 6.932, 15.152], [1.442, 4.997, 17.201], [0.578, 3.685, 14.032], [3.529, 8.852, 17.074], [4.514, 6.789, 18.359], [4.62, 2.459, 14.33], [-0.055, 0.936, 17.524], [8.863, 1.719, 17.612], [6.731, 1.583, 20.456]]}, "run_times": ["melt and quench of 2 cells with the learned potential PET-MAD, 64 runs (167 atoms): 3,600 to 5,682 s each on 4 vCPUs (AMD EPYC).", "r²SCAN relaxation, 127 runs (167 atoms): 162 to 1,112 s each on 16 vCPUs (AMD EPYC, Intel Xeon).", "HSE06 single point, 4 runs (167 atoms): 688 to 862 s each on 16 vCPUs (AMD EPYC, Intel Xeon)."]}